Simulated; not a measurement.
{"formula": "KBe2B3O7", "space_group": "C2/c", "property": "relaxed structure and formation energy", "method": {"name": "r²SCAN", "program": "dft", "known_error": "On oxides and halides in our tests, it missed measured formation enthalpies by 0.07 eV per atom and volumes by 1% on average. Its competing phases and elements may have used any of our builds. Put on one zero, their energies agreed within 0.13 meV per atom in nine of ten, but about one magnetic run in fifty ended in another state."}, "notes": ["A learned potential took the relaxation's first steps, and DFT finished it. No distortion of lower symmetry was looked for, except any that an order of spins or orbitals brings, so the crystal may be unstable against one.", "The hull is built from a list of measured and predicted phases of these elements, in the same method. Most of those were relaxed by a learned potential and then loosely by DFT, which in a few left the potential's cell as it was.", "A label such as B1 counts that element's sites, in the structure's order.", "The formation energy is relative to bcc K, hcp Be, α-rhombohedral B and O₂ molecules.", "The gap in r²SCAN is typically 20 to 30% too narrow, by our tests."], "values": {"formation_energy_eV_per_atom": -2.704, "energy_above_hull_meV_per_atom": 8, "cohesive_energy_eV_per_atom": 6.31, "band_gap_eV": 6.17, "gap_is_direct": false, "least_direct_gap_eV": 6.36, "density_g_per_cm3": 2.42, "volume_Å3_per_atom": 10.66, "magnetic_order": "none", "dimensions_of_bonding": 3, "is_polar": false, "nearest_neighbours_Å": {"B–O": 1.33, "Be–O": 1.56, "K–O": 2.78}, "neighbours": {"K": "8 O (2 at 2.78, 2 at 2.83 and 4 at 2.84 Å) [2 more O at 3.44 Å]", "Be": "4 O at 1.56 to 1.68 Å [BeO₄ tetrahedron, angles 93 to 117°]", "B1 and B2": "3 O at 1.33 to 1.41 Å", "O1": "1 B at 1.37 Å and 2 Be at 1.66 Å", "O2": "2 B at 1.38 and 1.41 Å (126° apart) and 1 K at 2.84 Å", "O3": "1 B at 1.33 Å, 1 Be at 1.56 Å and 2 K at 2.83 and 2.84 Å", "O4": "1 B at 1.38 Å, 2 Be at 1.65 and 1.68 Å and 1 K at 2.78 Å"}, "shortest_distances_of_other_pairs_Å": {"Be–Be": 2.29, "K–B": 3.13, "K–Be": 3.53}, "lowest_mixture_of_other_formulas": [{"formula": "KBe4(BO3)3", "space_group": "P2/c", "share_of_atoms": 0.654, "formation_energy_eV_per_atom": -2.779}, {"formula": "K5B19O31", "space_group": "C2/c", "share_of_atoms": 0.235, "formation_energy_eV_per_atom": -2.596, "structure_is_from": "the Materials Project"}, {"formula": "K2B4O7", "space_group": "P-1", "share_of_atoms": 0.111, "formation_energy_eV_per_atom": -2.569, "structure_is_from": "the Materials Project"}], "energy_above_that_mixture_meV_per_atom": 8}, "measured": ["Measured at an unlisted temperature: a = 10.405 Å, b = 9.001 Å, c = 6.559 Å and β = 114.54° (Wang et al., Journal of the American Chemical Society, 2010; COD 4102582). The relaxed volume is 0.8% smaller. In the measured cell, the relaxed fractional coordinates put every atom within 0.02 Å of its measured place.", "Measured: volume 10.75 Å³/atom (293 K, diffraction)."], "structure": {"cell": {"a": 10.395, "b": 8.984, "c": 6.531, "beta": 114.71}, "sites": [["K", "4e", 0, 0.1777, 0.25], ["Be", "8f", 0.1545, 0.2097, 0.843], ["B", "4e", 0, 0.5502, 0.25], ["B", "8f", 0.2485, 0.0193, 0.1836], ["O", "4e", 0, 0.7024, 0.25], ["O", "8f", 0.1142, 0.4661, 0.2643], ["O", "8f", 0.1502, 0.0705, 0.6969], ["O", "8f", 0.2211, 0.1658, 0.1174]], "relaxed_in": "r²SCAN", "before_relaxation": {"source": "a measured one from the Crystallography Open Database", "space_group": "C2/c", "cell": {"a": 10.405, "b": 9.001, "c": 6.559, "beta": 114.54}, "sites": [["K", "4e", 0, 0.179, 0.25], ["Be", "8f", 0.1547, 0.2094, 0.8427], ["B", "4e", 0, 0.5504, 0.25], ["B", "8f", 0.2483, 0.0192, 0.183], ["O", "4e", 0, 0.7025, 0.25], ["O", "8f", 0.1139, 0.4662, 0.264], ["O", "8f", 0.1505, 0.0707, 0.6965], ["O", "8f", 0.221, 0.1654, 0.1168]]}}, "notes_on_the_results": {"notes": ["Through its 4 O, Be shares an edge with 1 Be, and corners with 1 Be (Be–O–Be 123°) and 4 B. Through its 3 O, B1 shares corners with 2 Be and 2 B (B–O–B 126°). Through its 3 O, B2 shares corners with 3 Be and 1 B (B–O–B 126°). That count leaves out K.", "Another structure of this formula, a measured one (COD 4102584) in space group P2_1, lies 7 meV per atom above the crystal.", "The relaxed crystal is itself among the listed phases, one from the Materials Project, and the Materials Project or the COD lists a sample in its space group.", "No moments survive from a start with parallel spins.", "The band gap is indirect, from a point near k = (0, 0.5, 0) to Γ. The least direct gap lies at Γ. Here k is in the reciprocal axes of the conventional cell."]}, "run_times": {"relaxation_and_ground_state": ["r²SCAN single point, 2 runs (26 atoms): 6 s (36 k-points, spin-polarised) and 8 s (147 k-points) on 16 vCPUs (AMD EPYC).", "r²SCAN relaxation (26 atoms, 36 k-points, 6 steps): 8 s on 16 vCPUs (AMD EPYC).", "r²SCAN single point with band energies (26 atoms, 36 k-points, bands at 88 k-points): 9 s on 16 vCPUs (AMD EPYC).", "r²SCAN single point with band energies (26 atoms, 36 k-points, bands at 15 k-points): 9 s on 4 vCPUs (AMD EPYC).", "Together these used 8.9 vCPU-minutes."]}}